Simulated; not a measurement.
{"formula": "Ba4GaON3", "space_group": "Pbca", "property": "refractive index and optical absorption", "method": {"name": "r²SCAN by independent particles, moved to HSE06's gap, without excitons, local fields, phonons or spin–orbit coupling", "program": "dft", "known_error": "In our tests on 54 crystals with direct gaps over 1.2 eV, it missed the refractive index measured below the gap by 3% on average, while Abbe numbers were about a quarter too high, and absorption near the edge was often only half the measured."}, "notes": ["The onsets share the error of HSE06's gap. In our tests on 150 semiconductors to which it gave 1 to 4 eV, HSE06 missed the measured gap by 0.3 eV on average, and was up to about 1 eV too narrow in ionic ones.", "The remaining notes are on the crystal's structure and ground state.", "The gap in r²SCAN is typically 20 to 30% too narrow, by our tests."], "structure": {"cell": {"a": 7.876, "b": 24.719, "c": 7.865}, "sites": [["Ba", "8c", 0.0172, 0.0609, 0.1464], ["Ba", "8c", 0.0515, 0.7347, 0.7364], ["Ba", "8c", 0.1408, 0.5625, 0.8359], ["Ba", "8c", 0.1906, 0.149, 0.4661], ["Ga", "8c", 0.2025, 0.1712, 0.0154], ["O", "8c", 0.2613, 0.0266, 0.5219], ["N", "8c", 0.0714, 0.1275, 0.8609], ["N", "8c", 0.1415, 0.6316, 0.1508], ["N", "8c", 0.1874, 0.2471, 0.0094]], "relaxed_in": "r²SCAN", "starting_structure": "a measured one from the Crystallography Open Database"}, "values": {"refractive_index_at_long_wavelengths": 2.36, "electronic_permittivity": 5.56, "refractive_index_at_589_nm": 2.54, "refractive_index_at_589_nm_by_polarisation": {"along a": 2.52, "along b": 2.58, "along c": 2.53}, "birefringence_at_long_wavelengths": 0.041, "birefringence_at_589_nm": 0.066, "abbe_number": null, "onset_of_direct_absorption_at_1_per_μm_eV": 2.5, "onset_above_band_gap_eV": 0.3, "onset_of_direct_absorption_at_10_per_μm_eV": 3.28, "direct_absorption_at_589_nm_per_μm": 0, "efficiency_of_an_ideal_solar_cell_0.5_μm_thick_by_direct_absorption_percent": 11.6}, "ground_state": {"method": "r²SCAN", "program": "dft", "energy_above_hull_meV_per_atom": 50, "magnetic_order": "none"}, "notes_on_the_results": {"notes": ["Every transition is moved up by 0.65 eV, which makes the least direct gap 2.20 eV, as in HSE06. That is also its band gap.", "The transition across r²SCAN's least direct gap, at Γ, is weak: its Kane energy 2|p|²/m is 0.10 eV, as a mean over polarisations (0.00 along a, 0.24 along b and 0.07 along c). That is summed over the 8 transitions within about 0.03 eV of the lowest. The first transition at that point whose mean Kane energy is 1 eV or more lies 1.24 eV higher.", "Some polarisation reaches 1 per μm at 2.38 eV, and at 2.75 eV all of them do, a spread of 0.37 eV. By axis, it is first reached at 2.73 eV along a, 2.38 eV along b and 2.75 eV along c.", "Up to 9 eV, the mean ε₂, smoothed by 0.1 eV, has a peak of 6.0 at 5.1 eV.", "The mean index rises by 0.1907 from 656 to 486 nm, for an Abbe number of 8.1, which doesn't count, since the crystal absorbs at or near those wavelengths.", "Sunlight (AM1.5G) offers 10.6 mA/cm² above the band gap of 2.20 eV, of which a film 500 nm thick on a mirror, with no reflection at its front, absorbs 6.7. With only the radiative loss of a perfect absorber with that gap, a film's efficiency would be 11.6%."]}, "run_times": {"this_property": ["HSE06 single point with band energies (72 atoms, 9 k-points, bands at 1 k-point): 92 s on 32 vCPUs (AMD EPYC).", "r²SCAN single point with independent-particle optics (72 atoms, 12 k-points, 743 bands, k·p interpolation between the k-points): 3.1 min on 16 vCPUs (AMD EPYC).", "r²SCAN single point with independent-particle optics (72 atoms, 12 k-points, 1 k-point for the optics, 276 empty bands): 2.0 min on 16 vCPUs (AMD EPYC).", "Together these used 2.2 vCPU-hours."]}}